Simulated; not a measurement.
{"formula": "Ca2Rh2Zn15", "space_group": "R-3m", "property": "relaxed structure and formation energy", "method": {"name": "r²SCAN", "program": "dft", "known_error": "On alloys and other crystals with few anions or none in our tests, it missed measured formation enthalpies by 0.05 eV per atom and volumes by 1.5% on average. Its competing phases and elements may have used any of our builds. Put on one zero, their energies agreed within 0.13 meV per atom in nine of ten, but about one magnetic run in fifty ended in another state."}, "notes": ["A learned potential took the relaxation's first steps, and DFT finished it. No distortion of lower symmetry was looked for, except any that an order of spins or orbitals brings, so the crystal may be unstable against one.", "The hull is built from a list of measured and predicted phases of these elements, in the same method. Most of those were relaxed by a learned potential and then loosely by DFT, which in a few left the potential's cell as it was.", "In our tests the cohesive energies of 22 transition metals missed by 0.4 eV per atom on average, and a compound carries its elements' errors in proportion.", "The states at the Fermi level are averaged over about 0.1 eV.", "A label such as Zn1 counts that element's sites, in the structure's order.", "The formation energy is relative to fcc Ca, fcc Rh and hcp Zn.", "Our list of phases has no other structure of this formula, so none was compared."], "structure": {"cell": {"a": 8.938, "c": 12.87}, "sites": [["Ca", "6c", 0, 0, 0.3367], ["Rh", "6c", 0, 0, 0.1069], ["Zn", "9d", 0.5, 0, 0.5], ["Zn", "18f", 0.2828, 0, 0], ["Zn", "18h", 0.1651, 0.8349, 0.1822]], "relaxed_in": "r²SCAN", "before_relaxation": {"source": "a calculated one from the Alexandria database", "space_group": "R-3m", "cell": {"a": 9.044, "c": 13.111}, "sites": [["Ca", "6c", 0, 0, 0.3355], ["Rh", "6c", 0, 0, 0.1077], ["Zn", "9d", 0.5, 0, 0.5], ["Zn", "18f", 0.2837, 0, 0], ["Zn", "18h", 0.1658, 0.8342, 0.1831]]}}, "values": {"formation_energy_eV_per_atom": -0.278, "energy_above_hull_meV_per_atom": 41, "cohesive_energy_eV_per_atom": 2.23, "band_gap_eV": 0.0, "states_at_fermi_level_per_eV_per_atom": 0.39, "unenhanced_sommerfeld_coefficient_mJ_per_K2_per_mol_of_atoms": 0.91, "density_g_per_cm3": 7.09, "volume_Å3_per_atom": 15.62, "magnetic_order": "none", "dimensions_of_bonding": 3, "is_polar": false, "nearest_neighbours_Å": {"Zn–Zn": 2.52, "Rh–Zn": 2.69, "Ca–Rh": 2.96}, "neighbours": {"Ca": "1 Rh at 2.96 Å and 18 Zn at 3.23 to 3.48 Å", "Rh": "12 Zn (3 at 2.69, 3 at 2.73 and 6 at 2.88 Å), 1 Rh at 2.75 Å and 1 Ca at 2.96 Å", "Zn1": "8 Zn (4 at 2.52 and 4 at 2.58 Å), 2 Rh at 2.69 Å and 2 Ca at 3.38 Å [icosahedron]", "Zn2": "8 Zn at 2.52 to 2.75 Å, 2 Rh at 2.88 Å and 2 Ca at 3.23 Å [distorted icosahedron]", "Zn3": "8 Zn at 2.58 to 2.75 Å, 1 Rh at 2.73 Å and 3 Ca (1 at 3.23, 1 at 3.24 and 1 at 3.48 Å)"}, "lowest_mixture_of_other_formulas": [{"formula": "CaZn5", "space_group": "P6/mmm", "share_of_atoms": 0.592, "formation_energy_eV_per_atom": -0.263, "structure_is_from": "the Materials Project"}, {"formula": "RhZn3", "space_group": "I4/mmm", "share_of_atoms": 0.368, "formation_energy_eV_per_atom": -0.386, "structure_is_from": "Alexandria"}, {"formula": "CaRh2Zn3", "space_group": "P6/mmm", "share_of_atoms": 0.04, "formation_energy_eV_per_atom": -0.538, "structure_is_by_analogy": true}], "energy_above_that_mixture_meV_per_atom": 41}, "notes_on_the_results": {"notes": ["No lower state came from starting with parallel or opposed spins."]}, "run_times": {"relaxation_and_ground_state": ["The learned potential PET-MAD, first guess at the structure, which DFT may not use (19 atoms): 10 s on 4 vCPUs (Intel Xeon).", "r²SCAN single point, 3 runs (19 atoms): from 9 s (112 k-points, light settings) to 34 s (32 k-points, spin-polarised) on 4 vCPUs, summing to 71 s.", "r²SCAN single point, 8 runs: from 6 s (19 atoms, 112 k-points, spin-polarised, light settings) to 25 s (38 atoms, 64 k-points, spin-polarised, light settings) on 16 vCPUs, summing to 2.0 min.", "r²SCAN relaxation (19 atoms, 175 k-points, 5 steps): 12 s on 16 vCPUs (AMD EPYC).", "r²SCAN single point with band energies (19 atoms, 175 k-points, bands at 98 k-points): 15 s on 16 vCPUs (AMD EPYC).", "Together these used 44 vCPU-minutes."]}}